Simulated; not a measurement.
{"formula": "BaMo3O10", "space_group": "P2_1/c", "property": "point defect", "of": {"defect": "interstitial H"}, "method": {"name": "HSE06 supercell at one k-point, with the atoms held where r²SCAN left them after a search in PBEsol, and corrected for its size", "program": "VASP 6.6.1, with our DFT code for the band gap and the permittivities, and pydefect 0.10.1 for the correction", "known_error": "Hydrogen's levels were 0.09 eV from measured ones on average in eight semiconductors, though in wide gaps it came out deep where a shallow state is also seen."}, "notes": ["Charges from +1 to −1 were calculated, in a supercell of 112 atoms whose images lie 10.4 Å apart. There, at one mean-value k-point, away from Γ, VASP relaxed eleven defect structures with PBEsol, and then, with r²SCAN, the best at each charge that the defect held. A relaxation stops, often at its first step in the second functional, once it is predicted to gain under 4 meV more in the first or 8 meV in the second, and that gain is counted. One that runs out of steps may have up to 50 meV left. The size correction (after Kumagai and Oba) uses a static permittivity of 10 to 39 by axis.", "Only its likeliest places were calculated, so a lower one may have been missed. Only the nearest neighbours are listed, so longer bonds may be left out.", "In such a compound of Mo, HSE06's gap may be too wide as well as too narrow, and the levels' depths err with it.", "The remaining notes are on the crystal's structure and ground state.", "The gap in r²SCAN is typically 20 to 30% too narrow, by our tests."], "caution": "Some of these results are doubtful; see the notes after them.", "structure": {"cell": {"a": 7.064, "b": 7.571, "c": 15.137, "beta": 106.35}, "sites": [["Ba", "4e", 0.1779, 0.1278, 0.3165], ["Mo", "4e", 0.2818, 0.137, 0.6002], ["Mo", "4e", 0.3296, 0.6473, 0.6348], ["Mo", "4e", 0.3479, 0.6276, 0.4148], ["O", "4e", 0.1069, 0.1468, 0.6607], ["O", "4e", 0.111, 0.6113, 0.6617], ["O", "4e", 0.1466, 0.1297, 0.4877], ["O", "4e", 0.189, 0.6152, 0.3066], ["O", "4e", 0.1961, 0.6359, 0.4909], ["O", "4e", 0.3439, 0.6128, 0.1195], ["O", "4e", 0.3663, 0.1205, 0.1149], ["O", "4e", 0.4332, 0.6394, 0.9157], ["O", "4e", 0.4318, 0.1128, 0.929], ["O", "4e", 0.4954, 0.135, 0.7577]], "relaxed_in": "r²SCAN", "starting_structure": "a calculated one from the Alexandria database"}, "values": {"host_band_gap_eV": 3.76, "stable_charges": null, "transition_levels": [{"charges": "+1/-1", "above_valence_band_eV": null, "below_conduction_band_eV": null}]}, "ground_state": {"method": "r²SCAN", "program": "our DFT code", "energy_above_hull_meV_per_atom": 6, "magnetic_order": "none"}, "notes_on_the_results": {"notes": ["VASP then ran HSE06 on three of the defect's structures and on the perfect cell, with the atoms held. Those are the states that were stable in r²SCAN or might become so, and the hybrid hasn't tested any other charge. The valence-band top is the perfect cell's highest level, moved by r²SCAN's step from its k-point to the true top, and the gap of 3.8 eV is HSE06's by our DFT code.", "As the Fermi level rises through the gap, the defect's charge seems to go from +1 to −1. (+1/−1) isn't settled: at a charge of 0, the search for a trapped electron found only one that has at most a quarter of its orbital on any one atom, and whose depth this method can't give. Such a carrier can still be a small polaron that one atom shares with its neighbours. By r²SCAN or r²SCAN+rVV10, with the self-interaction taken out, most that we examined had over two thirds of their orbital on seven atoms. The charge of −1 may not be stable at all, since the state at a charge of 0 may lie lower.", "Counting from the valence-band top, the study from r²SCAN's energies, in the same gap, has (+1/0) not settled.", "At a charge of +1, it has 1 O at 0.97 Å. At a charge of −1, it has 1 O at 0.99 Å.", "In HSE06 some of the charge is in a band at a charge of 0, so that state is left out.", "At a charge of −1, HSE06 leaves a force of 1.0 eV/Å, net of any in the perfect cell, on an atom, so that state might gain up to some tenths of an eV by relaxing. At a charge of −1 a carrier has a wide orbital, which in so small a cell gains up to 0.08 eV too much by exchange with itself, so it may be bound that much less.", "These further numbers aren't settled. A state at a charge of 0 isn't counted, since some of the charge is in a band. If it is counted, then by HSE06's own states, at +1, 0 and −1, (+1/0) lies 0.12 eV below the conduction-band bottom, and (0/−1) lies 0.03 eV below the conduction-band bottom. The energy of an electron in a wide orbital depends on the cell. At its one k-point, the perfect crystal's lowest empty level lies 0.03 eV above the conduction-band bottom, and the electron gains up to 0.08 eV by exchange with itself."]}, "run_times": {"this_property": ["Our DFT code, r²SCAN single point (56 atoms, 18 k-points): 12 s on 16 vCPUs (AMD EPYC).", "Our DFT code, HSE06 single point with band energies (56 atoms, 18 k-points, bands at 2 k-points): 11 min on 32 vCPUs (AMD EPYC).", "Our DFT code, r²SCAN single point with band energies (56 atoms, 24 k-points, bands at 4 k-points): 20 s on 16 vCPUs (AMD EPYC).", "Our DFT code, r²SCAN DFPT Γ-point phonons, permittivity and Born charges with their ground state (56 atoms, 24 k-points, further k-points of its own for the field's response): 6.3 min on 16 vCPUs (AMD EPYC).", "pydefect, finite-size charge corrections, 19 runs: 3 to 6 s each on 4 vCPUs, summing to 71 s.", "Its runs, timed or not, include those on the perfect crystal, and the semilocal search for the defect's structures."]}}